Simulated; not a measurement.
{"formula": "Mg2Rh3Sn", "space_group": "P-3m1", "property": "optical response and colour of a metal", "method": {"name": "r²SCAN", "program": "dft", "known_error": "In our tests on 21 metals, its reflectance near 633 nm missed the measured one by 4 percentage points in the median, but by 19 to 28 in copper, TiN and AuAl₂, and in an earlier test by 38 in VN."}, "notes": ["The spectrum is that of independent particles, without local fields or spin–orbit coupling. The free electrons' damping isn't calculated, but taken as 0.1 eV. The transitions between bands are smeared by 0.1 eV, and their lifetimes, which would smooth peaks and dips, are left out.", "A reflectance is a flat surface's at normal incidence, and the colour is that of its mirror reflection in daylight. They and ε are means over polarisations. The film is free-standing and has that mean ε, and the sunlight is AM1.5G. The sphere is far smaller than the wavelength, and a value for a range is a mean over photon energy.", "The lowest plasmon is taken as the first energy at which ε₁ rises through zero with an ε₂ under 2, or under 5 if that zero is sharp. The strongest peak of energy loss can lie far higher. Over 8 eV ε₁ often grazes zero, so the plasmon can be many eV wide, and another zero could have counted. Its energy hasn't been tested against measurement."], "structure": {"cell": {"a": 4.425, "c": 5.389}, "sites": [["Mg", "2d", "1/3", "2/3", 0.1554], ["Rh", "1a", 0, 0, 0], ["Rh", "2d", "1/3", "2/3", 0.6608], ["Sn", "1b", 0, 0, 0.5]], "relaxed_in": "r²SCAN", "starting_structure": "a calculated one from the Open Quantum Materials Database"}, "values": {"unscreened_plasma_energy_of_free_electrons_eV": 4.52, "least_unscreened_plasma_energy_over_polarisations_eV": 3.78, "polarisation_of_plasmon_and_onset": "across c", "lowest_plasmon_eV": 17.48, "interband_onset_eV": null, "reflectance_percent": {"450 nm": 52, "550 nm": 53, "633 nm": 55, "650 nm": 55}, "permittivity_at_633_nm": {"ε1": -2.2, "ε2": 18}, "interband_ε2": {"0.5 eV": 51, "0.75 eV": 25, "1 eV": 25, "1.25 eV": 26, "1.5 eV": 24, "2 eV": 18, "3 eV": 9.6, "5 eV": 8.4}, "plasmonic_quality_−ε1/ε2_at_633_nm": 0.12, "colour_CIELAB": {"L*": 78, "a*": 0, "b*": 1, "C*": 1}, "sunlight_absorbed_by_an_opaque_piece_percent": 43, "daylight_through_a_10_nm_film_percent": 26, "width_of_hyperbolic_range_eV": 0.0, "absorption_of_a_small_sphere_in_water_um2_per_um3": {"400 to 700 nm": 20, "700 to 1350 nm": 5.8}, "mean_interband_ε2_from_800_to_2500_nm": 28}, "ground_state": {"method": "r²SCAN", "program": "dft", "energy_above_hull_meV_per_atom": 0, "magnetic_order": "none"}, "notes_on_the_results": {"notes": ["The free electrons' plasma energy is 4.52 eV (4.8 across c and 3.8 along c). The plasmon is given for light polarised across c, where the crystal conducts best. That polarisation's ε₁ first rises through zero at 1.06 eV, but with an ε₂ of 25 that is too damped to count as a plasmon. The lowest zero that is sharp, or has little loss, is the plasmon at 17.48 eV.", "Up to 8 eV, the mean ε₂ of the transitions between bands has local peaks of 49 at 0.5 eV and 8.4 at 5.0 eV. For light polarised across c, the ε₂ of the transitions between bands is already over 1 at 0.3 eV, the lowest energy that is looked at, so no onset is given. A clear window, in which it stays under 1 just above the plasmon, is looked for only where the plasmon lies under 5 eV.", "Between 0.5 and 5 eV, a small sphere of it in water absorbs with its most prominent peak at 3.79 eV, where its cross-section for each volume is 59 μm² per μm³ and ε is −0.96 + 5.7i. The sphere's plasmon needs ε₁ near −3.5 and a small ε₂.", "From 1.07 eV to 1.38 eV, ε₁ is negative for one polarisation and positive for another, and that is the widest of several such stretches. But to count as hyperbolic it has to be larger in size than ε₂ in both, and no such range is 0.05 eV wide. Within that stretch it comes nearest at 1.18 eV, where ε is 2.1 + 26i across c and −2.3 + 28i along c."]}, "run_times": {"this_property": ["r²SCAN single point with independent-particle optics (6 atoms, 800 k-points, 87 bands, k·p interpolation between the k-points): 62 s on 4 vCPUs (AMD EPYC)."]}}